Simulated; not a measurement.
{"material": "amorphous Si₅₆Al₄₄ oxide", "nominal_atomic_percent": {"Al": 15.83, "O": 64.03, "Si": 20.14}, "how_its_cells_were_made": "The learned potential PET-MAD-S 1.6 cooled 6 melts of about 101 atoms (starting temperature 3900 to 4300 K) at 86 to 95 K/ps, with its pressure corrected to DFT's, to 45% of their starting temperature, and then to 300 K in a few ps. VASP, in r²SCAN+rVV10 without spin, then relaxed each glass's atoms and volume at 0 K. Springs kept the hot anions from pairing. So fast a quench leaves more disorder than a real glass has, and the composition may really crystallise or unmix.", "cell": "Number 2 of 6. One cell's values scatter about the glass's.", "atoms_in_the_cell": {"Al": 16, "O": 64, "Si": 20}, "structure": {"method": "A learned potential's quench, last relaxed in r²SCAN+rVV10 by our DFT code.", "cubic_cell_side_angstrom": 10.923, "positions_angstrom": {"Al": [[10.73, 10.31, 9.96], [3.67, 2.57, 8.66], [7.6, 6.82, 2.8], [6.78, 7.67, 5.82], [1.83, 1.33, 10.38], [1.45, 4.0, 3.22], [4.79, 0.82, 4.42], [2.56, 4.31, 0.17], [4.71, 8.29, 8.66], [1.8, 0.97, 3.86], [5.23, 3.1, 6.53], [3.41, 1.91, 1.94], [8.26, 9.95, 9.03], [10.59, 0.28, 6.99], [10.15, 5.45, 10.16], [2.99, 6.42, 1.67]], "O": [[10.74, 4.37, 3.61], [6.97, 10.38, 0.93], [10.17, 3.91, 8.68], [6.29, 4.36, 6.04], [3.85, 5.66, 0.34], [1.82, 2.34, 2.77], [7.22, 3.18, 3.89], [4.47, 2.44, 5.04], [9.11, 10.63, 2.33], [9.07, 9.8, 10.67], [4.72, 0.53, 0.91], [3.8, 4.12, 9.51], [3.98, 8.48, 4.9], [6.25, 7.32, 4.1], [5.29, 9.47, 2.82], [3.48, 0.6, 3.28], [2.45, 4.23, 4.66], [0.19, 0.98, 10.42], [1.01, 4.7, 10.13], [3.32, 9.09, 7.58], [7.15, 3.03, 1.27], [9.87, 8.88, 4.12], [4.11, 7.05, 2.74], [4.8, 6.63, 9.01], [4.72, 10.77, 5.85], [10.83, 6.17, 5.53], [2.12, 4.87, 1.84], [1.08, 9.26, 9.28], [9.78, 10.57, 8.44], [2.44, 10.78, 0.34], [0.23, 6.79, 2.9], [6.23, 4.75, 10.32], [5.51, 8.39, 6.99], [10.64, 1.99, 7.18], [6.99, 5.59, 1.76], [6.85, 1.91, 6.18], [6.94, 0.03, 8.4], [8.16, 2.35, 8.37], [5.47, 2.31, 8.14], [1.23, 4.93, 7.47], [7.52, 9.17, 5.39], [3.57, 0.94, 9.39], [1.81, 2.58, 8.86], [4.61, 9.42, 9.98], [0.65, 10.74, 3.52], [9.66, 8.44, 6.68], [1.13, 10.24, 6.81], [6.14, 0.98, 3.06], [8.88, 3.64, 6.17], [10.07, 6.43, 8.2], [8.75, 6.18, 3.91], [1.4, 7.53, 7.27], [7.75, 6.62, 6.76], [8.04, 8.2, 1.84], [10.42, 6.81, 0.24], [4.77, 2.99, 2.37], [8.02, 8.25, 8.77], [2.72, 2.57, 0.42], [1.92, 7.55, 1.02], [9.46, 10.92, 5.72], [1.98, 1.67, 5.45], [3.5, 3.33, 7.0], [10.82, 9.03, 1.61], [8.77, 4.68, 10.82]], "Si": [[9.1, 9.39, 5.45], [10.33, 5.88, 3.98], [5.78, 10.71, 1.91], [0.91, 3.9, 8.68], [7.34, 4.56, 0.6], [8.81, 7.43, 7.64], [8.4, 9.64, 1.24], [4.87, 8.09, 3.59], [9.44, 2.94, 7.56], [6.33, 2.71, 2.61], [10.41, 9.86, 2.96], [6.89, 1.51, 7.84], [0.37, 7.47, 1.41], [3.86, 10.72, 10.55], [4.79, 5.35, 9.97], [4.33, 9.29, 6.25], [7.45, 3.4, 5.48], [1.58, 9.06, 7.78], [0.42, 6.28, 7.03], [2.9, 2.97, 5.5]]}}, "density": {"method": "The volume that VASP's r²SCAN+rVV10 gave after the learned potential's quench.", "known_error": "It was 4% from the measured density (root mean square) in 45 oxide glasses and dense films.", "g_per_cm3": 2.57}, "thermal_conductivity": {"method": "Calculated by the harmonic theory of Allen and Feldman, in r²SCAN+rVV10 without spin, by our plane-wave PAW DFT code. That relaxed the cell's atoms again at its volume, to 0.003 eV/Å, and found its force constants by perturbation theory, at 500 eV and Γ. They were interpolated to 4×4×4 wavevectors, with the long-ranged forces of the Born charges. A mode's diffusivity sums its couplings to the others by the heat flux, and we gave that sum's delta function a Gaussian's standard deviation of 1.5 meV, which is four spacings of the lower half of the modes. The modes have Bose–Einstein statistics, and the structure is frozen at every temperature. Anharmonicity, the long free paths of sound waves, any electrons' heat and a film's interfaces are left out.", "known_error": "It usually reads low, and it failed its check on films. For about 55 bulk oxide glasses at room temperature, it gave a median 0.8 of the measured value, and 0.65 to 1.1 for eight in ten. About a quarter of those were measured as diffusivities, which we multiplied by our own heat capacities. For 19 oxide and nitride films the median was 0.8 too, but that range was 0.5 to 1.6, and it predicted the changes between one laboratory's films no better than assuming none. In–Zn and In–Ga–Zn oxides read 0.45 to 0.75, and no oxide of Hf or Zr could be checked. Other temperatures are nearly unchecked, and the cold values can be much lower still, as Si₃N₄'s was at 100 K.", "at_300_k_w_per_m_k": 0.933, "along_x_y_and_z_at_300_k_w_per_m_k": [1.01, 0.819, 0.974], "by_temperature_w_per_m_k": {"100 K": 0.43, "150 K": 0.618, "200 K": 0.755, "250 K": 0.856, "300 K": 0.933, "400 K": 1.04, "500 K": 1.1, "600 K": 1.14}}, "dielectric_response": {"method": "Perturbation theory in r²SCAN+rVV10 by our DFT code, on a shifted 2×2×2 mesh, with the ions' part from the harmonic modes at Γ. One soft mode can dominate that part in a cell.", "known_error": "These weren't themselves checked against measurements. In 356 oxide cells both constants were a median 2% above those of a method in VASP, whose static constant erred by about 25% against measured oxides. That one was 1.6 to 1.8 times too high for five of nine films with much La or Zr, and only 0.4 to 0.6 of the four highest measured constants, those of Nb₂O₅, SrTa₂O₆, LaLuO₃ and a bismuth borate.", "electronic_dielectric_constant": 2.4, "static_dielectric_constant": 5.29, "mean_born_charges_e": {"Al": 2.69, "O": -1.66, "Si": 3.15}}, "run_times": ["r²SCAN+rVV10 relaxation, perturbation theory with a field and Allen–Feldman sums in our DFT code (100 atoms): 343 s on 16 vCPUs (AMD EPYC)."]}